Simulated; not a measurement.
{"formula": "CoNi2Ga6", "space_group": "P-3m1", "property": "Bader charges", "method": {"name": "r²SCAN, with Bader's analysis of the density", "program": "our DFT code", "known_error": "In our tests on over 100 crystals, our DFT code's and VASP's mean charges of an element differed by 0.01 e in the median, and by about 0.3 e at most, in perchlorates, where our DFT code's match a calculation with all the electrons."}, "notes": ["A Bader charge is not an oxidation state: in a salt it's usually smaller, and in an alloy it also counts how the atoms share the space.", "Our own script averages the atoms' charges, and gives any maximum of the density on a bond between two like atoms of a non-metal or metalloid to those atoms.", "Electrons between the atoms, as in an electride, count as an atom's unless the density has a maximum there.", "The remaining notes are on the crystal's structure and ground state.", "r²SCAN puts the magnetic metals Cr, Fe and Co too low in energy beside many of their compounds, so one that has been made can seem unstable, most of all where that element is among its competing phases."], "caution": "The crystal's structure or ground state is in some doubt; see the notes after the results.", "values": {"mean_charges_e": {"Co": -0.59, "Ni": -0.64, "Ga": 0.31}, "mean_basin_volumes_Å3": {"Co": 14.2, "Ni": 14.4, "Ga": 15.0}}, "structure": {"cell": {"a": 3.97, "c": 9.754}, "sites": [["Co", "1a", 0, 0, 0], ["Ni", "2d", "1/3", "2/3", 0.3337], ["Ga", "2c", 0, 0, 0.2474], ["Ga", "2d", "1/3", "2/3", 0.0819], ["Ga", "2d", "1/3", "2/3", 0.5834]], "relaxed_in": "r²SCAN", "starting_structure": "a calculated one from the Alexandria database"}, "ground_state": {"method": "r²SCAN", "program": "our DFT code", "energy_above_hull_meV_per_atom": 86, "magnetic_order": "antiferromagnetic", "kind_of_order_is_decided_in_this_method": false}, "notes_on_the_results": {"notes": ["The remaining notes are on the crystal's structure and ground state.", "The magnetic order is undecided, since the lowest states are too close to rank with confidence. Only some starts reach its moments, and DFT often gives such a metal moments that the real one lacks, so this one's may not be real."]}, "run_times": {"this_property": ["Our DFT code, r²SCAN single point with Bader charges (18 atoms, 576 k-points, spin-polarised): 1.9 min on 16 vCPUs (AMD EPYC)."]}}